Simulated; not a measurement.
{"formula": "MgPtO3", "space_group": "Cmcm", "property": "band gap", "method": {"name": "HSE06, without phonons or spin–orbit coupling, but for the values that name the coupling", "program": "dft", "known_error": "We have no test on such crystals, and in our tests on nine compounds of Pd, Pt or Ir without moments, none an oxide, fluoride or chloride, HSE06 missed the measured gap by 0.3 eV on average, either way."}, "notes": ["If this gap lies between the filled and the empty d levels of Pt, excitations within that shell can absorb light far below it.", "HSE06's band edges were sought on its k-mesh, at points where the ground state's bands lie at or near their edges, and where its own levels pointed to a narrower gap. So a place that symmetry doesn't fix is usually taken from those bands, and is only rough.", "The change that spin–orbit coupling makes to the gap is from HSE06 made self-consistent with it.", "Coordinates of k are in the reciprocal axes of the conventional cell."], "structure": {"cell": {"a": 3.026, "b": 9.502, "c": 7.05}, "sites": [["Mg", "4c", 0, 0.2593, 0.25], ["Pt", "4a", 0, 0, 0], ["O", "4c", 0, 0.901, 0.25], ["O", "8f", 0, 0.3626, 0.5524]], "relaxed_in": "r²SCAN", "starting_structure": "a guess, made by putting other elements into another crystal's structure, and relaxing or resizing it with learned potentials"}, "values": {"band_gap_eV": 3.33, "gap_type": "indirect", "valence_top_at": "near k = (0.48, 0, 0)", "conduction_bottom_at": "near k = (0.28, 1, 0.09)", "least_direct_gap_eV": 3.61, "least_direct_gap_at": "zone-boundary point k = (0.5, 0.5, 0)", "band_gap_with_spin_orbit_eV": 3.36, "least_direct_gap_with_spin_orbit_eV": 3.65}, "ground_state": {"method": "r²SCAN", "program": "dft", "energy_above_hull_meV_per_atom": 80, "band_gap_eV": 2.0, "band_gap_with_spin_orbit_eV": 1.98, "magnetic_order": "none"}, "notes_on_the_results": {"notes": ["The remaining notes are on the crystal's structure and ground state.", "Another structure of this formula, one from OQMD in space group R3c, lies 59 meV per atom below the crystal."]}, "run_times": {"this_property": ["HSE06 single point with band energies, 2 runs (10 atoms): 6 s (48 k-points, bands at 3 k-points) and 14 s (96 k-points, bands at 2 k-points) on 16 vCPUs (AMD EPYC).", "HSE06+SOC single point with band energies (10 atoms, 48 k-points, bands at 3 k-points): 59 s on 16 vCPUs (AMD EPYC).", "Together these used 21 vCPU-minutes."]}}